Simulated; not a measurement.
{"formula": "AlTi4Te8", "space_group": "F-43m", "property": "refractive index and optical absorption", "method": {"name": "r²SCAN+rVV10 by independent particles, moved to HSE06's gap, without excitons, local fields, phonons or spin–orbit coupling", "program": "dft", "known_error": "In our test on PbTe, whose gap spin–orbit coupling nearly closes, this method falsely made it a solar cell of 28% efficiency."}, "notes": ["Spin–orbit coupling, which is left out, may change the gap and this spectrum.", "HSE06 can hold up moments and open a false gap in a compound that is really a metal, as many with one d electron or a mixed valence are.", "The onsets share the error of HSE06's gap. In our tests on 44 magnetic insulators of 3d metals, HSE06 missed the measured gap, mostly an edge of absorption, by 0.7 eV on average, and was usually too wide.", "The remaining notes are on the crystal's structure and ground state.", "r²SCAN+rVV10 can choose the wrong magnetic order, or give one to a crystal that really has none."], "caution": "Some of these results are doubtful; see the notes after them.", "values": {"refractive_index_at_long_wavelengths": 4.26, "electronic_permittivity": 18.1, "refractive_index_at_589_nm": 3.39, "abbe_number": null, "onset_of_direct_absorption_at_1_per_μm_eV": 0.59, "onset_above_band_gap_eV": 0.03, "onset_of_direct_absorption_at_10_per_μm_eV": 0.8, "direct_absorption_at_589_nm_per_μm": 30, "efficiency_of_an_ideal_solar_cell_0.5_μm_thick_by_direct_absorption_percent": 17.2}, "structure": {"cell": {"a": 11.261}, "sites": [["Al", "4a", 0, 0, 0], ["Ti", "16e", 0.3917, 0.3917, 0.3917], ["Te", "16e", 0.1346, 0.1346, 0.1346], ["Te", "16e", 0.6304, 0.6304, 0.6304]], "relaxed_in": "r²SCAN+rVV10", "starting_structure": "a calculated one, made by putting other elements into a structure from the Materials Project or the Crystallography Open Database and relaxing it with the learned potential PET-OMat"}, "ground_state": {"method": "r²SCAN+rVV10", "program": "dft", "energy_above_hull_meV_per_atom": 7, "magnetic_order": "antiferromagnetic"}, "notes_on_the_results": {"notes": ["Spin–orbit coupling takes much of r²SCAN+rVV10's gap, so this spectrum, which lacks it, may be far from the real one.", "Every transition is moved up by 0.33 eV, which makes the least direct gap 0.56 eV, as in HSE06. That is also its band gap.", "The transition across r²SCAN+rVV10's least direct gap is forbidden or nearly so: its Kane energy 2|p|²/m is under 0.01 eV. The first transition at that point whose mean Kane energy is 1 eV or more lies 0.71 eV higher.", "The polarisations' onsets lie close together: their spread, from where one reaches 1 per μm to where all do, is 0.05 eV.", "Up to 8 eV, the mean ε₂, smoothed by 0.1 eV, has peaks of 14 at 0.9 eV, 13 at 1.6 eV and 13 at 3.7 eV.", "Light of 589 nm lies above the direct gap, so the index there is the real part of a complex one, which we haven't tested and which can change fast with the wavelength. The mean index doesn't rise from 656 nm to 486, where it is 3.36 and 3.09, so it has no Abbe number.", "Sunlight (AM1.5G) offers 64.3 mA/cm² above the band gap of 0.56 eV, of which a film 500 nm thick on a mirror, with no reflection at its front, absorbs 63.1. With only the radiative loss of a perfect absorber with that gap, a film's efficiency would be 17.2%. That is as uncertain as the absorption near the edge.", "The shift exceeds the gap that it corrects, so the strength of the absorption near the edge is uncertain. Where that absorption is strong, the index is uncertain too, even at long wavelengths. In a magnet one shift for all transitions is crude, and those within an ion's own shell, which colour many such crystals, are missing. Its magnetic order, with its orbitals, has less symmetry than the given structure, and so adds to any difference between polarisations. Domains, or warmth, would average that part out. If p, d or f levels of Te form a band edge, spin–orbit coupling mixes them, which can brighten a weak or forbidden transition, though not one that parity forbids.", "The order of its spins splits polarisations that the given structure makes alike, so the spread of the onsets is unsure, and the birefringence may owe something to that order.", "The remaining notes are on the crystal's structure and ground state.", "In its magnetic order, a distortion strains the crystal by up to 0.2% and shifts atoms by up to 0.09 Å, which is averaged out in the structure that is given.", "Calculated moments can open a gap as narrow as this crystal's in one that is really a metal, as r²SCAN's do in TaSe₂, though a real gap may also be wider."]}, "run_times": {"this_property": ["HSE06 single point with band energies, 3 runs (26 atoms, 16 k-points, spin-polarised): from 2.2 min (bands at 4 k-points) to 9.4 min (bands at 7 k-points) on 32 vCPUs (AMD EPYC), summing to 20 min.", "PBEsol+U single point (26 atoms, 4 k-points, spin-polarised): 30 s on 4 vCPUs (AMD EPYC).", "PBEsol+U search for the lowest filling of the orbitals (26 atoms, 4 k-points, spin-polarised, light settings): 23 min on 4 vCPUs (AMD EPYC).", "PBEsol+U single point (26 atoms, 4 k-points, spin-polarised): 34 s on 4 vCPUs (AMD EPYC).", "r²SCAN+rVV10 single point with independent-particle optics (26 atoms, 256 k-points, 346 bands, k·p interpolation between the k-points, spin-polarised): 5.8 min on 16 vCPUs (AMD EPYC).", "r²SCAN+rVV10 single point with independent-particle optics (26 atoms, 256 k-points, 1 k-point for the optics, 73 empty bands, spin-polarised): 4.0 min on 16 vCPUs (AMD EPYC).", "Together these used 15 vCPU-hours."]}}